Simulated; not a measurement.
{"formula": "LaCuO2", "space_group": "R-3m", "property": "barrier to an ion's migration", "of": {"ion": "Cu", "charge": 1, "mechanism": "vacancy", "path": "the easiest"}, "method": {"name": "r²SCAN in a supercell, on paths from nudged elastic bands in the learned potential PET-MAD", "program": "The DFT code, with UPET 0.3.1 and ASE 3.30 for the paths"}, "notes": ["The barrier is the least energy, above the lowest form of one isolated vacancy, at which the hops that were found join into an endless path. The energy to make the vacancy, its binding to other defects, and zero-point motion are left out.", "The supercell has 64 atoms and repeats every 10.5 Å, with the crystal's lattice held. The vacancy is made by removing Cu⁺, against a uniform background charge, so no polaron goes with it.", "The potential's own figures and the size corrections come from structures that the learned potential PET-MAD relaxed and DFT didn't. The potential was trained on r²SCAN, and has no notion of charge.", "Each energy has its own size correction, for the strain between the defect and its periodic copies, which the potential finds in a cell of 256 atoms.", "The search follows a limited number of forms and hops, and can miss a lower path.", "Fixed settings of the search for hops, unless a run says otherwise: BFGS relaxes the defect's forms to 0.015 eV/Å or for 150 steps, whichever comes first. Each hop is first relaxed halfway along, in up to 5 of the roomiest ways past the atoms in between. Only hops that may bear on a barrier, and a few more, get a band, by one of those ways. Another way gets one only if its middle lies below that band's top, so a lower way can be missed. A band starts with 5 to 9 images between its ends, and has springs of 1 eV/Å² and the improved tangent. FIRE moves it to 0.3 eV/Å or for 25 steps, and then, with its top image climbing and looser limits for the others, to 0.04 eV/Å or for 80 steps. A band that passes a resting place is split there. A top image that hasn't settled is then moved on its own, by BFGS. A hop is given up if its ends relax to other places, if over 0.12 eV/Å is left on its top image, or if an atom jumps over 2.2 Å between images. In a larger cell BFGS relaxes each form and saddle to 0.01 eV/Å or for 110 steps, with a saddle kept from moving along its band. Any band still running 120 minutes into the search is stopped, and so is any relaxation at 180 minutes.", "Fixed settings of DFT's correction of a hop: it takes up to 10 quasi-Newton steps, which start from the potential's force constants and move no atom over 0.2 Å. They end once the next is predicted to change the energy by under 0.02 eV, or 0.06 after the last that is allowed, and that change is added. A saddle whose first forces reach 0.15 eV/Å (rms) is also tested by a step off it, if any step is left.", "The remaining notes are on the crystal's structure and ground state.", "r²SCAN binds monovalent Cu in oxides too weakly against divalent Cu and the metal, by about 0.1 eV for each Cu atom in our test against measurement. So it makes Cu₂O unstable against CuO and Cu, though the real one is stable.", "r²SCAN puts Cu's and Ag's filled d levels too high, so such a compound's gap is typically 0.8 to 1.5 eV too narrow, and can close."], "caution": "Some of these results are doubtful; see the notes after them.", "values": {"barrier_eV": 1.55, "path_crosses_the_crystal": "in the ab plane", "hops_calculated_in_DFT": [{"between": "two Cu sites", "length_Å": 3.85, "direction": "along a", "saddle_above_the_lowest_form_eV": 1.55}], "neighbours_of_the_moving_ion": {"at_the_limiting_saddle": "2 O at 2.00 to 2.28 Å, 1 more O at 2.53 Å and 1 La at 2.96 Å", "nearest_other_atom_there": "Cu at 3.09 Å", "nearest_O_there_had_they_not_moved": "2.11 to 2.63 Å", "nearest_O_when_it_is_on_its_lattice_site": "2 at 1.79 Å"}, "size_correction_in_the_barrier_eV": -0.27, "by_the_learned_potential_alone": {"barrier_eV": 1.65, "energies_along_the_limiting_hop_without_size_correction_eV": [0.0, 0.2, 1.06, 1.91, 1.71, 1.92, 1.06, 0.21, 0.0], "limiting_hop_bows_by_Å": 1.0}}, "structure": {"cell": {"a": 3.853, "c": 16.889}, "sites": [["La", "3a", 0, 0, 0], ["Cu", "3b", 0, 0, 0.5], ["O", "6c", 0, 0, 0.3937]], "relaxed_in": "r²SCAN", "starting_structure": "a measured one from the Crystallography Open Database"}, "ground_state": {"method": "r²SCAN", "program": "dft", "energy_above_hull_meV_per_atom": 19, "magnetic_order": "none"}, "notes_on_the_results": {"notes": ["For the vacancy, DFT's energy is that of a structure which the potential relaxed and DFT didn't, since DFT's forces on it were already small.", "In the potential, and before any correction for the cell's size, the limiting hop has a resting place on the way, 0.21 eV below the saddle.", "On the potential's vacancy and saddle, r²SCAN found forces of 0.09 eV/Å (rms). Relaxing the saddle in r²SCAN moved atoms by up to 0.09 Å. That took 1 step for the saddle.", "Of 2 candidate hops, the potential has a finished band for each. With no correction for the cell's size, it has the limiting hop's top at 1.92 eV. The lowest hop that this calculation left to the potential is one of 6.05 Å along ⟨−1 1 1⟩, with its top at 4.30 eV.", "Joining hops into one network in all three directions takes 4.53 eV, by a calculation that rests partly on structures which only the potential relaxed. The search tries no hop longer than 6.3 Å, and the 4.53 eV hop is nearly that long, so it may have missed a lower path.", "In the supercell the potential has 1.92 eV for the saddle that limits its own easiest path, and on the same structures, with no atom moved, a second potential, PET-OMat, has 1.73 eV."]}, "run_times": {"this_property": ["The learned potential PET-MAD, relaxations and nudged elastic bands for a vacancy's hops, then single points of the smaller cell in PET-OMat (63 atoms, at least 2 paths, minima and saddles relaxed again with 255 atoms): 10 min on 16 vCPUs (Intel Xeon).", "The learned potential PET-MAD, finite-difference Hessian to precondition DFT's steps, 2 runs (63 atoms): 73 to 76 s each on 4 vCPUs (AMD EPYC).", "r²SCAN single point, 3 runs (63 atoms, 1 k-point, charged cell): 29 to 30 s each on 4 vCPUs (AMD EPYC), summing to 88 s.", "Together these used 2.9 vCPU-hours."]}}